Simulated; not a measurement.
{"formula": "Li2CeCl6", "space_group": "P-31c", "property": "electric field gradients and quadrupole couplings", "method": {"name": "r²SCAN+rVV10", "program": "dft", "known_error": "In our tests on 74 crystals, 83 quadrupole couplings of various elements lay typically 10% from the measured ones, and within 25% four times in five, though small ones can be far off."}, "notes": ["The gradients are for atoms at rest. Vzz is the tensor's principal value of largest size. A coupling is the size of eQVzz/h, for the isotope's tabulated quadrupole moment Q (Stone, IAEA, INDC(NDS)-0833, 2021). A site's number counts its element's sites in the structure's order.", "Spin–orbit coupling is left out, which can move the gradients at and beside Ce. In our tests it moved some heavy elements' by next to nothing, and Bi's in Bi₂Se₃ by over half.", "The remaining notes are on the crystal's structure and ground state.", "The gap of a halide in r²SCAN+rVV10 is typically 25 to 35% too narrow, by our tests."], "structure": {"cell": {"a": 6.517, "c": 11.685}, "sites": [["Li", "2a", 0, 0, 0.25], ["Li", "2c", "1/3", "2/3", 0.25], ["Ce", "2d", "2/3", "1/3", 0.25], ["Cl", "12i", 0.007, 0.3333, 0.1294]], "relaxed_in": "r²SCAN+rVV10", "starting_structure": "a guess, made by putting other elements into another crystal's structure, and relaxing or resizing it with learned potentials"}, "values": {"sites": {"Li1": {"Vzz_1e21_V_per_m2": -0.005, "asymmetry": 0.0, "isotope": "7Li", "quadrupole_coupling_size_MHz": 0.0053, "highest_NQR_line_MHz": 0.0026}, "Li2": {"Vzz_1e21_V_per_m2": 0.0}, "Ce": {"Vzz_1e21_V_per_m2": 7.4, "asymmetry": 0.0}, "Cl": {"Vzz_1e21_V_per_m2": 2.48, "asymmetry": 0.38, "Vzz_axis": "towards a neighbouring Ce", "isotope": "35Cl", "quadrupole_coupling_size_MHz": 4.89, "highest_NQR_line_MHz": 2.5}}}, "ground_state": {"method": "r²SCAN+rVV10", "program": "dft", "energy_above_hull_meV_per_atom": 19, "magnetic_order": "none"}, "notes_on_the_results": {"notes": ["By Löwdin's projections, Cl's p orbital along the axis of Vzz holds 1.74 electrons, and the two across it 1.85 each on average. These counts move charge from anions to cations, so they compare only between sites with like neighbours, and to about 0.03 electron. In our tests an imbalance of under 0.2 electron followed the gradient poorly.", "At Li2, Vzz is under 0.005 in size, and is counted as zero."]}, "run_times": {"this_property": ["r²SCAN+rVV10 single point with electric field gradients (18 atoms, 144 k-points): 20 s on 16 vCPUs (AMD EPYC).", "r²SCAN+rVV10 single point (18 atoms, 144 k-points): 51 s on 16 vCPUs (Intel Xeon).", "Together these used 19 vCPU-minutes."]}}